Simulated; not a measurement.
{"formula": "MgNiRh4Ga2", "space_group": "P4/mmm", "property": "optical response and colour of a metal", "method": {"name": "r²SCAN", "program": "dft", "known_error": "In our tests on 21 metals, its reflectance near 633 nm missed the measured one by 4 percentage points in the median, but by 19 to 28 in copper, TiN and AuAl₂, and in an earlier test by 38 in VN."}, "notes": ["The spectrum is that of independent particles, without local fields or spin–orbit coupling. The free electrons' damping isn't calculated, but taken as 0.1 eV. The transitions between bands are smeared by 0.1 eV, and their lifetimes, which would smooth peaks and dips, are left out.", "A reflectance is a flat surface's at normal incidence, and the colour is that of its mirror reflection in daylight. They and ε are means over polarisations. The film is free-standing and has that mean ε, and the sunlight is AM1.5G. The sphere is far smaller than the wavelength, and a value for a range is a mean over photon energy.", "These are the figures of the magnetic order that is given, and can change much with that order. The plasma energy and colour can be far off if the moments are false.", "The lowest plasmon is taken as the first energy at which ε₁ rises through zero with an ε₂ under 2, or under 5 if that zero is sharp. The strongest peak of energy loss can lie far higher. Over 8 eV ε₁ often grazes zero, so the plasmon can be many eV wide, and another zero could have counted. Its energy hasn't been tested against measurement.", "The remaining notes are on the crystal's structure and ground state.", "r²SCAN can give a metal moments that are too large, or that the real one lacks, and can choose the wrong order."], "values": {"unscreened_plasma_energy_of_free_electrons_eV": 4.09, "least_unscreened_plasma_energy_over_polarisations_eV": 3.81, "polarisation_of_plasmon_and_onset": "none, as they are those of the mean ε", "lowest_plasmon_eV": 17.28, "interband_onset_eV": null, "reflectance_percent": {"450 nm": 54, "550 nm": 57, "633 nm": 58, "650 nm": 59}, "permittivity_at_633_nm": {"ε1": -2.0, "ε2": 24}, "interband_ε2": {"0.5 eV": 27, "0.75 eV": 30, "1 eV": 38, "1.25 eV": 38, "1.5 eV": 31, "2 eV": 23, "3 eV": 14, "5 eV": 5.1}, "plasmonic_quality_−ε1/ε2_at_633_nm": 0.08, "colour_CIELAB": {"L*": 80, "a*": 0, "b*": 2, "C*": 2}, "sunlight_absorbed_by_an_opaque_piece_percent": 41, "daylight_through_a_10_nm_film_percent": 20, "width_of_hyperbolic_range_eV": 0.0, "absorption_of_a_small_sphere_in_water_um2_per_um3": {"400 to 700 nm": 15, "700 to 1350 nm": 4.1}, "mean_interband_ε2_from_800_to_2500_nm": 34}, "structure": {"cell": {"a": 4.233, "c": 5.991}, "sites": [["Mg", "1a", 0, 0, 0], ["Ni", "1d", 0.5, 0.5, 0.5], ["Rh", "4i", 0, 0.5, 0.2589], ["Ga", "1b", 0, 0, 0.5], ["Ga", "1c", 0.5, 0.5, 0]], "relaxed_in": "r²SCAN", "starting_structure": "a calculated one from the Open Quantum Materials Database"}, "ground_state": {"method": "r²SCAN", "program": "dft", "energy_above_hull_meV_per_atom": 6, "magnetic_order": "ferromagnetic"}, "notes_on_the_results": {"notes": ["The free electrons' plasma energy is 4.09 eV (4.2 across c and 3.8 along c). The mean ε₁ first rises through zero at 0.63 eV, but with an ε₂ of 34 that is too damped to count as a plasmon. The lowest zero that is sharp, or has little loss, is the plasmon at 17.28 eV.", "Up to 8 eV, the mean ε₂ of the transitions between bands has local peaks of 40 at 1.1 eV and 6.6 at 5.7 eV. It is already over 1 at 0.3 eV, the lowest energy that is looked at, so no onset is given. A clear window, in which it stays under 1 just above the plasmon, is looked for only where the plasmon lies under 5 eV.", "Between 0.5 and 5 eV, a small sphere of it in water absorbs with its most prominent peak at 4.89 eV, where its cross-section for each volume is 77 μm² per μm³ and ε is −0.85 + 5.1i. The sphere's plasmon needs ε₁ near −3.5 and a small ε₂.", "From 0.52 eV to 0.71 eV, ε₁ is negative for one polarisation and positive for another, and that is the widest of several such stretches. But to count as hyperbolic it has to be larger in size than ε₂ in both, and no such range is 0.05 eV wide. Within that stretch it comes nearest at 0.59 eV, where ε is −15 + 36i across c and 13 + 33i along c."]}, "run_times": {"this_property": ["r²SCAN single point with independent-particle optics (8 atoms, 1,152 k-points, 288-point k-mesh for the optics, 125 bands, k·p interpolation between the k-points, spin-polarised): 55 s on 16 vCPUs (AMD EPYC)."]}}